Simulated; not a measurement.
{"what": "Modifying a surface, as before an etch: added HBr, on a rearranged form of bare β-Si₃N₄(0001)", "coverage": "9 HBr molecules in the cell, which is 6.0 per nm², or 3 for each (1×1) cell of the unreconstructed face", "series": "The coverage changes, through 1, 2, 4, 7, 9 and 14 in the cell.", "method": "Plane-wave PAW DFT in our DFT code, with a smooth cutoff centred on 570 eV, a Γ-centred 2×2 mesh, a dipole correction, and Gaussian smearing of 0.02 eV, extrapolated to zero. Slabs and gases were relaxed in r²SCAN+rVV10. RPBE, rev-vdW-DF2 and HSE06 are single points on the r²SCAN+rVV10 structures and lattice, and of those only rev-vdW-DF2 has dispersion. The cell keeps the untreated lattice, so a modified layer can be strained. Energies have no zero-point, thermal or spin–orbit terms, and none is a barrier. Each slab's energy had a search for lower electronic states, spin-polarised ones included (a lighter one in HSE06). Each gas is the lowest of a few shapes, in each functional's own lowest spin, which needn't be the measured ground state.", "starting_surface": "H₁₈N₆₀Si₄₅, over 149.9 Å². The slab was cut from the bulk crystal, with five atomic planes. Its lowest layers are held at the bulk's places, and their cut bonds are capped with H. Its top was annealed with the learned potential PET-MAD-S 1.6, and r²SCAN+rVV10 then chose among several forms. This is the cleaved face, whose threefold Si and twofold N atoms have states in the gap. The crystal's own narrow channels run straight through the slab, to its held back. All that, and any count in its name, describes the surface as it was first made. A further search with nothing added, on learned potentials and then in DFT, found a rearranged form, which is the start here. Its energy against the first, in eV a cell, is -1.51 in r²SCAN+rVV10, -1.93 in RPBE and -1.71 in rev-vdW-DF2. Back bonds broken: 3 Si–N. New ones: 9 Si–N. Pairs of tetrahedra that share an edge, which may be unusually reactive: 9, against 0 at first. Atoms other than H, N, O, S and halogens that lie over 1.2 Å from the first places that they best match: 3 Si (up to 2.2 Å). A real surface needn't have this form.", "search": "Basin hopping with short anneals, on the learned potentials PET-MAD-XS and PET-MAD-S (1.6), which have no spin, tried 23,987 structures, with the added atoms on the surface, in its bonds and beneath it. From the lowest, 200 more were tried on another learned potential. The lowest from a search that began on the surface as it was first made was a start and a candidate too. The lowest structures from other starting surfaces, at a neighbouring coverage (after a further search) and with other added elements were also tried here, first on a learned potential. The surface's own atoms could move, but none was added or lost. A structure didn't count if a molecule had come off (but for a hydride that hydrogen bonds hold), if two like added atoms had bonded, if one lay among the held atoms, or if it stood over 6 Å above the starting top. DFT calculated 21 of them and relaxed 2, with PET-MAD-S choosing the optimiser's steps. The lowest in this cell needn't be the real surface's form, nor one that it can reach.", "known_errors": "This surface's values haven't been checked against measurements. On elemental metals, r²SCAN+rVV10 overbound 14 measured adatoms by a mean 12% of their bonds (0.41 eV), and RPBE erred by 5%. Against nine measured enthalpies of reactions among main-group gases, the bare electronic energies were off by a mean 2% (0.16 eV) in r²SCAN+rVV10, 8% in RPBE, 5% in rev-vdW-DF2 and 2% in HSE06. Against four of tungsten's fluorides, which also lack spin–orbit coupling, r²SCAN+rVV10 overbound by a mean 7% (0.9 eV). Removal energies haven't been checked against measurements, and aren't etch rates. They can jump by several eV between coverages, with how well the hole heals. Of about 1,600 whose remaining atoms another calculation also reached, a fifth were over 10% lower with the rest in its lowest known form. RPBE's removal energies can be far below the others'. In one test each on Si, TiN and HfO₂, relaxing the slabs in RPBE at its own volume raised them by 1, 5 and 19% (up to 0.65 eV), which closed under a fifth of that difference. A second search, twice as hard and from another seed, ended over 0.05 eV a cell above or below the first in 3 of 78 plain overlayers, and in 33 of 76 rebuilt layers. Those 33 differed by a median 3% of the mean reaction energy (0.04 eV), and four by over 10%. On the same structures and one k-point, VASP differed from our DFT code by a mean 0.7% in both 173 reaction energies (0.01 eV) and 100 removal energies (0.03 eV). Lower structures can still have been missed. A rebuilt layer's shift of levels depends on the structure that its search ended in, which all the methods share. In 76 such layers a second search moved it by a mean 22% (0.24 eV) in r²SCAN+rVV10, and by up to 2 eV, with a change of sign. It moved 78 plain overlayers' shifts by a mean 4%, and seven of those by 0.05 to 0.5 eV.", "lowest_structure_in_r²SCAN+rVV10": "Back bonds broken in the cell: 9. Added atoms that lie beneath a neighbour, other than H on N, O or a halogen: 0. Atoms other than H, N, O, S and halogens that lie over 1.2 Å from the starting places that they best match: 3 Si (up to 2.2 Å). Still whole: 0 of the 9 HBr. New bonds among the surface's own atoms: 3 Si–N. These changes count from the rearranged start. Of the back bonds of the surface as it was first made it breaks fewer (none), so some may only undo that rearrangement.", "reaction_energies_eV (negative is downhill)": [{"reaction": "HBr(g) → HBr(surface, split or whole)", "mean_from_the_starting_surface": {"r²SCAN+rVV10": -3.49, "RPBE": -2.54, "rev-vdW-DF2": -3.18, "HSE06": -3.17}, "methods_on_its_sign": "they agree", "mean_from_7_to_9_in_the_cell": {"r²SCAN+rVV10": -3.72, "RPBE": -2.71, "rev-vdW-DF2": -3.42, "HSE06": -3.39}}], "taking_off_an_atom": {"about": "The energy to take one atom of the surface into the gas, alone or with ligands from within 5 Å. PET-MAD-S ranked up to 12 unlike atoms that have enough within that reach, mostly with only their own and the nearest others, and DFT relaxed what the easiest of those left behind. That had no further search, so each value is an upper bound on its reaction's energy in this cell. A lone atom was taken from a modified site. Bonds and moves are net changes, since a like atom can drop into the hole. Only these products were tried.", "from_this_surface": [{"leaves_as": "SiBr₄(g)", "its_unpaired_electrons_in_r²SCAN+rVV10": 0, "energy_eV": {"r²SCAN+rVV10": 8.33, "RPBE": 5.08, "rev-vdW-DF2": 7.6, "HSE06": 7.08}, "methods_on_the_sign": "they agree", "bonds_cut": {"Si–Br": 3, "Si–N": 3}, "net_bonds_gained_by_the_rest": {"Si–N": 1}, "its_ligands": "It had 1 of its 4 ligands, and took 3 from other atoms.", "atoms_tried": 1, "largest_move_of_the_rest_Å": 1.4}, {"leaves_as": "NH₃(g)", "its_unpaired_electrons_in_r²SCAN+rVV10": 0, "energy_eV": {"r²SCAN+rVV10": 5.28, "RPBE": 3.63, "rev-vdW-DF2": 4.54, "HSE06": 4.99}, "methods_on_the_sign": "they agree", "bonds_cut": {"Si–N": 3, "N–H": 3}, "net_bonds_gained_by_the_rest": {"Si–N": 3}, "its_ligands": "It had none of its 3 ligands, and took 3 from other atoms.", "atoms_tried": 4, "largest_move_of_the_rest_Å": 1.01}]}, "the_modified_layer": {"about": "All in r²SCAN+rVV10, as means over each group. For the surface's own atoms, two numbers are the values before and after the modification. Bonds are judged by distance. A back bond joins two of the starting surface's atoms, other than H and terminal groups, and counts as broken once it's 25% longer or another atom has gone into it. ICOHP (more negative for a stronger covalent bond, and not a bond energy) and the bond order ICOBI come from our DFT code's own, still provisional projection, and compare only between bonds of the same elements. Bader's charges are left out where their basins are in doubt. Löwdin's depend on the projection, and show only trends.", "added_atoms": [{"atoms": "9 Br, bonded to 1 Si", "height_over_those_Å": 1.99, "Bader_charge_e": -0.72, "Löwdin_charge_e": -0.2, "Br–Si": {"length_Å": 2.242, "ICOHP_eV": -6.61, "ICOBI": 0.87}}, {"atoms": "9 H, bonded to 1 N", "height_over_those_Å": 0.86, "Bader_charge_e": 0.43, "Löwdin_charge_e": 0.32, "H–N": {"length_Å": 1.013, "ICOHP_eV": -8.62, "ICOBI": 0.82}}], "lowest_and_highest_added_atom_over_the_starting_top_Å": [0.29, 1.49], "mean_distance_to_the_nearest_like_added_atom_Å": {"H": 3.39, "Br": 4.26}, "the_surface's_atoms": [{"atoms": "9 N, bonded to 1 H of the added atoms", "rise_Å": 0.01, "Bader_charge_e": [-2.34, -2.04], "change_of_Löwdin_charge_e": 0.01, "back_bonds_an_atom": {"before": 3.0, "kept": 2.0, "broken": 1.0}, "kept_back_bonds": {"to": "Si", "length_Å": [1.745, 1.695], "ICOHP_eV": [-8.06, -8.58], "ICOBI": [0.827, 0.829]}}, {"atoms": "9 Si, bonded to 1 Br of the added atoms", "rise_Å": 0.22, "Bader_charge_e": [3.09, 3.13], "change_of_Löwdin_charge_e": -0.09, "back_bonds_an_atom": {"before": 3.7, "kept": 2.7, "broken": 1.0, "new": {"N": 0.3}}, "kept_back_bonds": {"to": "N", "length_Å": [1.726, 1.709], "ICOHP_eV": [-8.46, -8.17], "ICOBI": [0.904, 0.807]}}], "broken_back_bonds_in_the_cell": 9}, "levels_eV": {"about": "The edges are the highest filled and lowest empty levels on the mesh, from the vacuum over the top face. The whole slab's are often states of its untreated back, so the upper half's take only levels with a third or more of their weight above about the starting slab's middle, and can jump by 1 eV or more as a level crosses that share. They are a thin slab's, which may be surface states, and aren't the bulk's ionisation energy or electron affinity.", "edges": {"r²SCAN+rVV10": {"before": {"whole_slab": [-6.38, -3.11], "upper_half": [-6.38, -3.11]}, "after": {"whole_slab": [-6.43, -1.82], "upper_half": [-6.43, -1.38]}}, "HSE06": {"before": {"whole_slab": [-6.97, -2.82], "upper_half": [-6.97, -2.82]}, "after": {"whole_slab": [-7.03, -2.01], "upper_half": [-7.03, -1.26]}}}, "rise_of_the_vacuum_level_over_the_held_atoms'_potential": {"r²SCAN+rVV10": -0.12, "RPBE": -0.12, "rev-vdW-DF2": -0.2, "HSE06": -0.12}}, "other_structures": {"others_that_r²SCAN+rVV10_relaxed_to_within_0.01_to_0.2_eV_a_cell": 0}, "structure": {"about": "Relaxed in r²SCAN+rVV10, in Cartesian Å, and without its 60 deepest atoms.", "cell": [[13.158, 0.0, 0.0], [-6.579, 11.395, 0.0], [0.0, 0.0, 27.0]], "added": ["Br 2.07 1.33 10.98", "Br 2.07 8.93 10.98", "Br 8.65 5.13 10.98", "Br 0.12 5.14 10.98", "Br 6.70 1.34 10.98", "Br 6.70 8.94 10.98", "Br -2.19 8.72 10.98", "Br 4.39 4.92 10.98", "Br 10.97 1.12 10.98", "H 4.58 9.55 9.78", "H -2.00 5.75 9.78", "H 4.58 1.95 9.78", "H 9.18 2.98 9.78", "H -3.97 10.58 9.78", "H -0.60 10.26 9.78", "H 2.61 6.78 9.78", "H -0.60 2.66 9.78", "H 5.98 6.46 9.78"], "others": ["N 2.19 11.40 9.05", "N -4.39 7.60 9.05", "N 2.19 3.80 9.05", "Si 3.89 4.02 9.00", "Si 10.47 0.22 9.00", "Si -2.69 7.82 9.00", "Si 1.54 2.22 9.00", "Si 1.54 9.82 9.00", "Si 8.12 6.02 9.00", "Si 1.16 5.16 9.00", "Si 7.73 1.36 9.00", "Si 7.73 8.95 9.00", "N 4.58 2.48 8.92", "N 4.58 10.08 8.92", "N -2.00 6.28 8.92", "N -0.14 9.99 8.92", "N 6.44 6.19 8.92", "N -0.14 2.39 8.92", "N 8.72 2.72 8.92", "N -4.44 10.32 8.92", "N 2.14 6.52 8.92", "N 4.39 7.60 7.64", "N 4.39 0.00 7.64", "N -2.19 3.80 7.64", "Si 5.07 9.18 7.56", "Si 5.07 1.59 7.56", "Si -1.51 5.39 7.56", "Si -3.91 11.19 7.56", "Si -1.16 10.01 7.56", "Si 2.67 7.39 7.56", "Si 5.42 6.21 7.56", "Si 9.25 3.60 7.56", "Si -1.16 2.41 7.55", "N 0.21 5.19 7.55", "N 1.98 1.38 7.55", "N 4.39 4.82 7.55", "N 6.78 1.39 7.55", "N 1.98 8.98 7.55", "N 10.97 1.03 7.55", "N 6.78 8.99 7.55", "N 8.56 5.18 7.55", "N -2.19 8.62 7.55", "N 2.19 3.80 6.10", "N 8.77 0.00 6.10", "N -4.39 7.60 6.10", "Si 10.49 0.21 6.10", "Si 7.74 1.38 6.10", "Si 7.74 8.98 6.10", "Si 1.51 2.21 6.10", "Si 3.91 4.00 6.10", "Si 1.16 5.18 6.10", "Si 1.51 9.81 6.10", "Si 8.09 6.01 6.10", "Si -2.67 7.80 6.10", "N 4.62 2.42 6.10", "N -4.40 10.39 6.10", "N 4.62 10.02 6.10", "N -1.96 6.22 6.10", "N -0.21 9.98 6.10", "N 6.37 6.19 6.10", "N 2.17 6.59 6.10", "N -0.21 2.39 6.10", "N 8.75 2.79 6.10"]}, "beyond_DFT": {"method": "The RPA is exact exchange and the random-phase approximation's correlation on PBEsol's orbitals, in our DFT code, as single points without spin on the r²SCAN+rVV10 structures, and rSE adds renormalised single excitations. The slabs have one shifted k-point, or 2×2 where that needed a large correction, and 10 Å or more of vacuum, and the response a cutoff of 200 eV, with our DFT code's own corrections for the mesh and that cutoff. A 2×2 mesh moved three such energies by at most 2%, and six with large corrections by 1 to 22% (about 0.02 eV at most). 400 eV moved three on Si(100) by about 1%. These values haven't been checked against measurements.", "k_mesh": "1×1", "reaction": "HBr(g) → HBr(surface, split or whole)", "mean_from_the_starting_surface_eV": {"RPA": -3.31, "RPA+rSE": -3.29}}, "run_times": ["r²SCAN+rVV10 relaxation of the starting surface in our DFT code, with other functionals' single points, 2 runs (123 atoms): 472 to 1,099 s each on 16 vCPUs (AMD EPYC, Intel Xeon).", "r²SCAN+rVV10 relaxations of a gas in our DFT code, with other functionals' single points, 3 runs (2 to 5 atoms): 56 to 320 s each on 8 vCPUs (AMD EPYC, Intel Xeon).", "relaxations with the treatment undone, on the learned potential PET-MAD-S (1.6): 49 s on 16 vCPUs (AMD EPYC 9755).", "HSE06 single points in our DFT code, from r²SCAN+rVV10's states, 2 runs (123 to 141 atoms): 32 to 80 s each on one H100.", "basin hopping on the learned potentials PET-MAD-XS and PET-MAD-S (1.6), 6 runs (141 atoms): 2,586 to 5,174 s each on 16 vCPUs (AMD EPYC, Intel Xeon).", "random changes to structures, with no calculation: 14 s on 4 vCPUs (Intel Xeon).", "relaxations with a learned potential, and not DFT, 3 runs (141 atoms): 2 to 11 s each on one shared H100.", "r²SCAN+rVV10 relaxations of a coverage's candidates in our DFT code, with other functionals' single points (141 atoms): 2,203 s on 16 vCPUs (Intel Xeon).", "r²SCAN+rVV10 relaxations of the surfaces that products leave behind, in our DFT code, with other functionals' single points (137 atoms): 2,343 s on 16 vCPUs (Intel Xeon).", "the RPA on PBEsol's orbitals, in our DFT code, 2 runs (123 to 141 atoms): 62 to 64 s each on one H100.", "the RPA on PBEsol's orbitals, in our DFT code (2 atoms): 13 s on one H200."]}